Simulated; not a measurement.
{"formula": "C14H14B2N2O12Pt", "space_group": "P-1", "property": "spin–orbit splittings at the band edges", "method": {"name": "r²SCAN with spin–orbit coupling", "program": "dft", "known_error": "In our tests on 11 semiconductors with no atom heavier than tellurium, r²SCAN's split-off energies were typically 5% under the measured ones (in Carrier and Wei, arXiv:cond-mat/0403409), while its gaps are usually too narrow, and its spin splittings have had only one test against measurement (Sakano et al., arXiv:1205.3005)."}, "notes": ["The bands, and so the gap, were made self-consistent with spin–orbit coupling, with no atom moved.", "The crystal has an inversion, which with time reversal keeps every level twofold, so no band's spins are split.", "Coordinates of k are in the reciprocal axes of the conventional cell.", "The remaining notes are on the crystal's structure and ground state.", "With spin–orbit coupling a gap in r²SCAN+rVV10 is usually too narrow, so it needn't be nearer the real one than the gap without."], "caution": "The crystal's structure or ground state is in some doubt; see the notes after the results.", "values": {"r²SCAN_gap_without_the_coupling_eV": 1.95, "r²SCAN_gap_with_the_coupling_eV": 1.7, "valence_top_at": "near k = (0.5, 0.03, −0.06)", "conduction_bottom_at": "zone-boundary point k = (−0.5, 0.5, 0.5)", "valence_spin_splitting_meV": 0, "valence_spin_splitting_coefficient_α_eV_Å": 0, "conduction_spin_splitting_meV": 0, "conduction_spin_splitting_coefficient_α_eV_Å": 0}, "structure": {"cell": {"a": 3.543, "b": 10.005, "c": 12.564, "alpha": 103.26, "beta": 96.93, "gamma": 96.8}, "sites": [["N", "2i", 0.0426, 0.4164, 0.7624], ["H", "2i", 0.0961, 0.8843, 0.6889], ["H", "2i", 0.1238, 0.6501, 0.1033], ["H", "2i", 0.1593, 0.5125, 0.8145], ["H", "2i", 0.1985, 0.4776, 0.6259], ["H", "2i", 0.2754, 0.3342, 0.3614], ["H", "2i", 0.3426, 0.9439, 0.4202], ["H", "2i", 0.3821, 0.8901, 0.219], ["Pt", "1a", 0, 0, 0], ["B", "2i", 0.009, 0.7578, 0.5409], ["C", "2i", 0.07, 0.7377, 0.4163], ["C", "2i", 0.0672, 0.3918, 0.6542], ["C", "2i", 0.1149, 0.681, 0.1914], ["C", "2i", 0.2342, 0.8403, 0.3695], ["C", "2i", 0.2575, 0.8121, 0.257], ["C", "2i", 0.3257, 0.2393, 0.1601], ["C", "2i", 0.4418, 0.2608, 0.0508], ["O", "2i", 0.103, 0.1254, 0.1548], ["O", "2i", 0.1639, 0.8803, 0.6158], ["O", "2i", 0.2113, 0.3491, 0.4371], ["O", "2i", 0.2833, 0.1669, 0.9638], ["O", "2i", 0.3303, 0.6356, 0.948], ["O", "2i", 0.442, 0.3311, 0.2454]], "relaxed_in": "r²SCAN+rVV10", "starting_structure": "a measured one from the Crystallography Open Database"}, "ground_state": {"method": "r²SCAN+rVV10", "program": "dft", "energy_above_hull_meV_per_atom": 230, "magnetic_order": "none"}, "notes_on_the_results": {"notes": ["Without the coupling, the valence edge at the zone-boundary point k = (0.5, 0, 0) has three levels within 927 meV. With it, the second pair of levels there lies 619 meV lower than the first, and the third 1.36 eV lower. The closest fit to one threefold level has a split-off energy of 824 meV. That doesn't count as a value, since levels so far apart may be unrelated, and fit by chance.", "Without the coupling, the conduction edge isn't a threefold level that lies clear of the other bands, so it gets no split-off energy.", "The remaining notes are on the crystal's structure and ground state.", "In our tests on crystals of molecules, so narrow a gap in r²SCAN+rVV10 was typically 25 to 40% narrower than HSE06's."]}, "run_times": {"this_property": ["r²SCAN single point, 2 runs (45 atoms): 11 s (112 k-points) and 12 s (24 k-points) on 16 vCPUs.", "r²SCAN single point with band energies, 2 runs (45 atoms, 24 k-points): 12 s (bands at 29 k-points) and 58 s (bands at 105 k-points) on 16 vCPUs (Intel Xeon).", "r²SCAN+SOC single point with band energies (45 atoms, 24 k-points, with a search for the band edges over many further k-points): 32 s on 16 vCPUs (AMD EPYC).", "Together these used 33 vCPU-minutes."]}}